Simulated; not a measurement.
{"material": "amorphous P₁₃Te₇₆Se₁₁", "nominal_atomic_percent": {"P": 13.0, "Se": 11.0, "Te": 76.0}, "how_its_cells_were_made": "A learned potential (a NEP) cooled 6 melts of about 100 atoms (starting temperature 1200 K) at 0.7 to 2.1 K/ps, under 0.3 GPa, and another, PET-MAD, annealed them. VASP, in r²SCAN+rVV10 without spin, then relaxed each glass's atoms and volume at 0 K. The melts were cooled under a load, which was chosen to bring six trial glasses near their measured densities. So fast a quench leaves more disorder than a real glass has, and the composition may really crystallise or unmix.", "cell": "Number 3 of 6. One cell's values scatter about the glass's.", "atoms_in_the_cell": {"P": 12, "Se": 11, "Te": 74}, "structure": {"method": "A learned potential's quench, last relaxed in r²SCAN+rVV10 by our DFT code.", "cubic_cell_side_angstrom": 14.875, "positions_angstrom": {"P": [[9.52, 3.74, 4.26], [9.0, 3.74, 9.91], [6.33, 14.37, 8.67], [9.54, 14.77, 7.58], [12.75, 5.94, 5.39], [8.84, 5.88, 10.58], [6.98, 1.06, 5.62], [8.12, 13.34, 6.69], [10.26, 1.71, 4.85], [8.86, 1.78, 6.61], [13.04, 8.85, 3.04], [10.71, 6.83, 5.48]], "Se": [[5.68, 1.35, 7.53], [9.0, 0.59, 3.31], [10.69, 13.13, 14.0], [9.5, 6.91, 8.71], [11.07, 4.53, 2.77], [13.3, 6.07, 7.61], [14.82, 10.08, 2.45], [8.4, 0.08, 9.57], [10.17, 6.72, 3.26], [10.0, 4.79, 6.27], [14.17, 7.57, 4.57]], "Te": [[11.92, 7.77, 14.67], [3.59, 10.58, 6.75], [12.2, 13.18, 9.95], [13.43, 2.1, 3.35], [3.63, 3.16, 4.96], [1.33, 10.43, 10.7], [6.68, 12.46, 0.52], [1.21, 10.57, 4.79], [4.69, 10.15, 13.19], [0.5, 3.94, 4.0], [14.25, 0.37, 12.98], [5.06, 0.12, 10.89], [11.25, 0.35, 12.51], [3.07, 8.66, 0.09], [12.16, 5.87, 12.7], [9.02, 6.11, 14.36], [6.58, 7.45, 6.46], [2.74, 6.33, 6.29], [2.95, 4.2, 8.17], [11.42, 3.28, 10.46], [11.43, 10.3, 4.3], [3.15, 2.8, 13.89], [7.35, 5.0, 1.4], [14.8, 14.2, 10.31], [12.97, 3.73, 14.29], [8.9, 12.94, 4.25], [3.14, 8.59, 4.04], [7.47, 9.13, 2.52], [4.94, 12.34, 4.58], [14.87, 2.7, 8.14], [12.16, 1.63, 8.24], [6.42, 3.41, 4.69], [5.83, 6.83, 3.84], [1.34, 4.84, 14.19], [9.09, 11.33, 1.36], [5.13, 0.67, 2.05], [1.72, 5.82, 10.27], [6.7, 10.47, 9.14], [12.84, 10.83, 11.3], [4.97, 6.24, 0.5], [2.29, 14.85, 13.34], [6.3, 6.0, 10.23], [2.08, 0.54, 6.14], [3.78, 9.0, 10.74], [0.6, 5.85, 2.02], [2.25, 12.97, 0.47], [6.94, 7.91, 13.61], [0.2, 0.26, 1.89], [7.42, 14.43, 13.64], [0.61, 13.3, 7.35], [7.68, 10.15, 5.05], [13.24, 8.52, 8.34], [12.3, 11.62, 6.62], [12.96, 13.38, 2.42], [3.34, 2.75, 2.11], [1.98, 8.3, 8.09], [9.09, 11.3, 7.96], [12.94, 14.23, 5.89], [2.61, 14.05, 3.82], [4.03, 10.71, 2.36], [3.11, 12.51, 8.72], [12.8, 12.03, 0.03], [10.97, 8.83, 10.03], [14.79, 8.11, 11.66], [8.03, 2.91, 12.1], [10.71, 2.23, 14.63], [9.06, 9.69, 12.69], [2.65, 1.13, 9.87], [6.93, 1.93, 0.28], [14.82, 8.59, 14.41], [6.45, 4.86, 7.6], [7.26, 11.51, 11.66], [0.15, 3.55, 10.82], [5.53, 3.04, 10.93]]}}, "density": {"method": "The volume that VASP's r²SCAN+rVV10 gave after the learned potential's quench.", "known_error": "It was about 4% under the measured density in 32 chalcogenide glasses and films.", "g_per_cm3": 5.39}, "thermal_conductivity": {"method": "Calculated by the harmonic theory of Allen and Feldman, in r²SCAN+rVV10 without spin, by our plane-wave PAW DFT code. That relaxed the cell's atoms again at its volume, to 0.003 eV/Å, and found its force constants by perturbation theory, at 300 eV and Γ. They were interpolated to 4×4×4 wavevectors. The long-ranged forces of the Born charges are left out in this cell, where the filled and empty levels at that k-point, which may be a defect's, lie within 0.5 eV, and the levels there are smeared by 0.05 eV. A mode's diffusivity sums its couplings to the others by the heat flux, and we gave that sum's delta function a Gaussian's standard deviation of 0.28 meV, which is four spacings of the lower half of the modes. The modes have Bose–Einstein statistics, and the structure is frozen at every temperature. Anharmonicity, the long free paths of sound waves, any electrons' heat and a film's interfaces are left out.", "known_error": "It usually reads low, and it failed its check on changes. For about 35 chalcogenide glasses and films at room temperature, it gave a median of about 0.75 of the measured value, and 0.6 to 1.15 for eight in ten. Most bulk selenides read about 0.7, as did Ge₂Sb₂Te₅, the best-measured film, while one laboratory's films and two Te-rich glasses mostly read high. It followed the changes among bulk Ge–Ga–Se glasses, but among like tellurides it did worse than assuming none. Other temperatures are unchecked, and many such glasses soften or crystallise below 600 K.", "cautions": ["Some of these results are doubtful; see the notes after them."], "at_300_k_w_per_m_k": 0.148, "along_x_y_and_z_at_300_k_w_per_m_k": [0.144, 0.157, 0.144], "by_temperature_w_per_m_k": {"100 K": 0.141, "150 K": 0.145, "200 K": 0.147, "250 K": 0.148, "300 K": 0.148, "400 K": 0.149, "500 K": 0.149, "600 K": 0.149}, "notes_on_the_results": {"cautions": ["In this cell, some interpolated modes away from Γ are imaginary, and are left out."]}}, "notes_on_the_results": {"remarks": ["1 of the 6 melts showed Bragg peaks at first, and ended amorphous only when cooled again, faster."]}, "run_times": ["r²SCAN+rVV10 relaxation, perturbation theory and Allen–Feldman sums in our DFT code (97 atoms): 1,029 s on 16 vCPUs (AMD EPYC)."]}